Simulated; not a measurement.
{"formula": "Mn2V2O7", "space_group": "C2/m", "property": "electric field gradients and quadrupole couplings", "method": {"name": "r²SCAN+U (U = 1.7 eV on Mn and 1 eV on V)", "program": "dft", "known_error": "In our tests on 74 crystals, none a known magnet or with a U, 83 quadrupole couplings lay typically 10% from the measured ones, but small ones can be far off, and in four salts with nearly degenerate d orbitals Fe's Mössbauer splittings were mostly 1.6 to 3 times too large."}, "notes": ["The gradients are for atoms at rest. Vzz is the tensor's principal value of largest size. A coupling is the size of eQVzz/h, for the isotope's tabulated quadrupole moment Q (Stone, IAEA, INDC(NDS)-0833, 2021). A site's number counts its element's sites in the structure's order.", "The gradients are those of the magnetic state, whose order, uneven filling of the orbitals or slight distortion can give a site a gradient or an asymmetry that the structure's symmetry forbids. Where it makes a site's atoms differ, the largest is given. An NQR line leaves out the hyperfine field of that order, which would split it.", "The remaining notes are on the crystal's structure and ground state.", "In our tests on oxides of divalent Mn or Ni, the gap in r²SCAN with a U was mostly too narrow, by up to 1.8 eV.", "r²SCAN+U can choose the wrong magnetic order, or give one to a crystal that really has none."], "structure": {"cell": {"a": 6.584, "b": 8.742, "c": 4.983, "beta": 102.82}, "sites": [["Mn", "4g", 0, 0.311, 0], ["V", "4i", 0.2394, 0, 0.4013], ["O", "2c", 0, 0, 0.5], ["O", "4i", 0.4134, 0, 0.7189], ["O", "8j", 0.2324, 0.1624, 0.21]], "relaxed_in": "r²SCAN+U (U = 1.7 eV on Mn and 1 eV on V)", "starting_structure": "a measured one from the Crystallography Open Database"}, "values": {"sites": {"Mn": {"Vzz_1e21_V_per_m2": 2.65, "asymmetry": 0.33, "isotope": "55Mn", "quadrupole_coupling_size_MHz": 21.1, "highest_NQR_line_MHz": 6.21}, "V": {"Vzz_1e21_V_per_m2": 6.77, "asymmetry": 0.16, "Vzz_axis": "towards a neighbouring O", "isotope": "51V", "quadrupole_coupling_size_MHz": 8.52, "highest_NQR_line_MHz": 1.82}, "O1": {"Vzz_1e21_V_per_m2": 4.46, "asymmetry": 0.04, "isotope": "17O", "quadrupole_coupling_size_MHz": 2.76, "highest_NQR_line_MHz": 0.828}, "O2": {"Vzz_1e21_V_per_m2": 2.52, "asymmetry": 0.44, "isotope": "17O", "quadrupole_coupling_size_MHz": 1.56, "highest_NQR_line_MHz": 0.452}, "O3": {"Vzz_1e21_V_per_m2": -3.27, "asymmetry": 0.54, "isotope": "17O", "quadrupole_coupling_size_MHz": 2.03, "highest_NQR_line_MHz": 0.578}}}, "ground_state": {"method": "r²SCAN+U", "program": "dft", "energy_above_hull_meV_per_atom": 0, "magnetic_order": "ferromagnetic"}, "notes_on_the_results": {"notes": ["By Löwdin's projections, V's d orbitals hold 3.21 electrons, and dxy + dx²−y² − (dxz + dyz)/2 − dz² is +0.17, with z along the axis of Vzz. These counts move charge from anions to cations, so they compare only between sites with like neighbours, and to about 0.03 electron. A positive imbalance makes Vzz more positive, but uneven p orbitals, which aren't counted, often outweigh it."]}, "run_times": {"this_property": ["r²SCAN+U single point with electric field gradients (11 atoms, 288 k-points, spin-polarised): 23 s on 16 vCPUs (AMD EPYC).", "r²SCAN+U single point (11 atoms, 288 k-points, spin-polarised): 16 s on 16 vCPUs (AMD EPYC).", "Together these used 10 vCPU-minutes."]}}